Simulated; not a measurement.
{"formula": "Ga2SnGeS6", "space_group": "Fdd2", "property": "effective masses", "method": {"name": "r²SCAN+rVV10 without spin–orbit coupling or phonons, as the bare bands' conductivity masses, averaged over each edge's carriers at 300 K", "program": "The DFT code and BoltzTraP2 26.3.1", "known_error": "In our tests against HSE06 with spin–orbit coupling, r²SCAN's mean masses were 8% off for the electrons of 12 semiconductors and 13% off for the holes of nine, which were mostly too light."}, "notes": ["A carrier's mass is the harmonic mean over directions.", "The distance to the next band is the least at one k-point, among the states within 0.1 eV of the edge.", "The remaining notes are on the crystal's structure and ground state.", "The gap in r²SCAN+rVV10 is typically 20 to 30% too narrow, by our tests."], "structure": {"cell": {"a": 7.167, "b": 45.27, "c": 11.646}, "sites": [["Ga", "16b", 0.0075, 0.1844, 0], ["Ga", "16b", 0.0268, 0.1336, 0.2306], ["Sn", "16b", 0.04, 0.3256, 0.0976], ["Ge", "8a", 0, 0, 0.3129], ["Ge", "8a", 0, 0, 0.8022], ["S", "16b", -0.0021, 0.0397, 0.2031], ["S", "16b", 0.0135, 0.3695, 0.924], ["S", "16b", -0.0049, 0.1441, 0.8933], ["S", "16b", 0.0074, 0.2544, 0.1773], ["S", "16b", 0.0172, 0.0392, 0.6861], ["S", "16b", 0.0923, 0.1809, 0.1857]], "relaxed_in": "r²SCAN+rVV10", "starting_structure": "a calculated one from the Materials Project"}, "values": {"electron_mass_mₑ": 0.57, "electron_masses_by_direction_mₑ": {"along a": 0.2, "along c": 7.5, "along b": 30}, "electron_density_of_states_mass_mₑ": 2.1, "effective_density_of_conduction_states_at_300_K_per_cm3": 7.5e+19, "conduction_bottom_at": "Γ", "distance_to_the_next_conduction_band_eV": 0.0, "hole_mass_mₑ": 1.9, "hole_masses_by_direction_mₑ": {"along a": 0.84, "along c": 4.0, "along b": 6.0}, "hole_density_of_states_mass_mₑ": 2.7, "effective_density_of_valence_states_at_300_K_per_cm3": 1.1e+20, "valence_top_at": "Γ", "distance_to_the_next_valence_band_eV": 0.0}, "ground_state": {"method": "r²SCAN+rVV10", "program": "dft", "energy_above_hull_meV_per_atom": 48, "magnetic_order": "none"}, "run_times": {"this_property": ["r²SCAN+rVV10 single point with band energies, 6 runs (40 atoms, 15 k-points): from 28 s (bands at 20 k-points) to 5.6 min (bands at 320 k-points) on 16 vCPUs (AMD EPYC), summing to 20 min.", "BoltzTraP2, band interpolation and Boltzmann transport (40 atoms, 8 bands, 600 irreducible k-points): 7 s on 4 vCPUs (AMD EPYC).", "Together these used 5.5 vCPU-hours."]}}